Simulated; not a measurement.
{"formula": "NbRu4Sn3", "space_group": "I4/mmm", "property": "Bader charges", "method": {"name": "r²SCAN, with Bader's analysis of the density", "program": "our DFT code", "known_error": "In our tests on over 100 crystals, our DFT code's and VASP's mean charges of an element differed by 0.01 e in the median, and by about 0.3 e at most, in perchlorates, where our DFT code's match a calculation with all the electrons."}, "notes": ["A Bader charge is not an oxidation state: in a salt it's usually smaller, and in an alloy it also counts how the atoms share the space.", "Our own script averages the atoms' charges, and gives any maximum of the density on a bond between two like atoms of a non-metal or metalloid to those atoms.", "Electrons between the atoms, as in an electride, count as an atom's unless the density has a maximum there.", "The values leave out spin–orbit coupling."], "caution": "The crystal's structure or ground state is in some doubt; see the notes after the results.", "structure": {"cell": {"a": 4.559, "c": 12.542}, "sites": [["Nb", "2a", 0, 0, 0], ["Ru", "8g", 0, 0.5, 0.1233], ["Sn", "2b", 0, 0, 0.5], ["Sn", "4e", 0, 0, 0.2474]], "relaxed_in": "r²SCAN", "starting_structure": "a calculated one from the Alexandria database"}, "values": {"mean_charges_e": {"Nb": 1.32, "Ru": -0.75, "Sn": 0.56}, "mean_basin_volumes_Å3": {"Nb": 13.0, "Ru": 17.6, "Sn": 15.6}}, "ground_state": {"method": "r²SCAN", "program": "our DFT code", "energy_above_hull_meV_per_atom": 58, "magnetic_order": "ferromagnetic", "kind_of_order_is_decided_in_this_method": false}, "notes_on_the_results": {"notes": ["The remaining notes are on the crystal's structure and ground state.", "The magnetic order is undecided, since the lowest states are too close to rank with confidence. DFT often gives a metal weak moments that the real one lacks, so this one's may not be real.", "A distortion to a lower symmetry strains the crystal by up to 2.6%, which is averaged out in the structure that is given."]}, "run_times": {"this_property": ["Our DFT code, r²SCAN single point with Bader charges (16 atoms, 400 k-points, spin-polarised): 65 s on 16 vCPUs (AMD EPYC)."]}}